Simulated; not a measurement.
{"series": "Permittivity and gap: rutile TiO₂ with n times 1 Ca for Ti and 2 Ta for Ti, in the lowest arrangement found, stress-free", "what_changes": "the share", "about": "These values are gathered from the members' own records, and the series may have further members that aren't given here. A pair of members is compared in the methods that have both. The methods disagree on it if two put it in opposite orders, each by more than any stated margin, and it's otherwise too close to tell if one is within that margin. Signs are counted likewise. A percentage is null where the mean size is within the margin. Agreement between methods doesn't show that they're right.", "quantities": [{"quantity": "1000 over the mean static permittivity", "methods_and_checks": [{"for": ["n = 0"], "about": "DFT in VASP at 0 K, in small ordered cells, from structures that the learned potential PET-MAD proposed. Each functional has its own relaxations. A ferroelectric cell's permittivity is that of one frozen domain. So a dopant or strain that makes it more polar can lower it here, and yet raise it at room temperature, by bringing the Curie point nearer. No such permittivity has a check against measurements. Of the checks against measurements that bear on such cells, r²SCAN+rVV10 passed 1 and missed 2, as the members' records say. Undoped rutile TiO₂ is much too soft here. Its permittivity in r²SCAN+rVV10 is about 270 along a and 440 along c, against a measured 90 and 167 at room temperature, and 115 and 251 at 4 K (Samara and Peercy). So it probably turns polar too readily with strain or dopants. In PBEsol even the stress-free crystal distorts, by its vibration at (½, ½, ¼), which the real one doesn't."}, {"for": ["n = 1 in 16 formula units, Ti₁₃CaTa₂O₃₂", "n = 1 in 8 formula units, Ti₅CaTa₂O₁₆"], "about": "DFT in VASP at 0 K, in small ordered cells, from structures that the learned potential PET-MAD proposed. Each functional has its own relaxations. A ferroelectric cell's permittivity is that of one frozen domain. So a dopant or strain that makes it more polar can lower it here, and yet raise it at room temperature, by bringing the Curie point nearer. No such permittivity has a check against measurements. Of the checks against measurements that bear on such cells, r²SCAN+rVV10 passed 1 and missed 3, as the members' records say. It missed the check of changes with doping and alloying. A doped cell is one arrangement in one shape of cell, either of which can decide the sign of a change. Undoped rutile TiO₂ is much too soft here. Its permittivity in r²SCAN+rVV10 is about 270 along a and 440 along c, against a measured 90 and 167 at room temperature, and 115 and 251 at 4 K (Samara and Peercy). So it probably turns polar too readily with strain or dopants. In PBEsol even the stress-free crystal distorts, by its vibration at (½, ½, ¼), which the real one doesn't."}], "members": [{"member": "n = 0", "note": "Its own record lists a doubt.", "r²SCAN+rVV10": 3.1, "PBEsol": 2.1, "LDA": 4.1}, {"member": "n = 1 in 16 formula units, Ti₁₃CaTa₂O₃₂", "note": "As the cell repeats, its added Ca and Ta atoms form endless rows of sites under 4.7 Å apart. By formal charges, its ions' shifts give a polarisation in µC/cm² of 7.5 in r²SCAN+rVV10, 10.2 in PBEsol and 4.1 in the LDA. Its own record lists a doubt.", "r²SCAN+rVV10": 5.8, "PBEsol": 5.1, "LDA": 3.6}, {"member": "n = 1 in 8 formula units, Ti₅CaTa₂O₁₆", "note": "As the cell repeats, its added Ta and Ca atoms form an endless network of sites under 4.7 Å apart. By formal charges, its ions' shifts give a polarisation in µC/cm² of 11.8 in r²SCAN+rVV10, 12.7 in PBEsol and 11 in the LDA. Its own record lists a doubt.", "r²SCAN+rVV10": 10.5, "PBEsol": 9.4, "LDA": 11.8}], "agreement": {"margin": 0.3, "all methods": {"on_each_member's_sign": {"agree": 3, "disagree": 0}, "on_each_pair's_order": {"agree": 2, "disagree": 1}}, "PBEsol against r²SCAN+rVV10": {"on_each_member's_sign": {"agree": 3, "disagree": 0}, "on_each_pair's_order": {"agree": 3, "disagree": 0}, "mean_difference": -0.933, "mean_absolute_difference_as_percent_of_the_mean_size": 14.4, "mean_absolute_difference_in_changes_between_members_as_percent_of_their_mean_size": 5.4}, "LDA against r²SCAN+rVV10": {"on_each_member's_sign": {"agree": 3, "disagree": 0}, "on_each_pair's_order": {"agree": 2, "disagree": 1}, "mean_difference": 0.0333, "mean_absolute_difference_as_percent_of_the_mean_size": 23.2, "mean_absolute_difference_in_changes_between_members_as_percent_of_their_mean_size": 47.3}}}, {"quantity": "the permittivity between fields of ±1 MV/cm along the most polarisable axis", "methods_and_checks": [{"for": ["n = 0"], "about": "DFT in VASP at 0 K, in small ordered cells, from structures that the learned potential PET-MAD proposed. Each functional has its own relaxations. Of the checks against measurements that bear on such cells, r²SCAN+rVV10 passed none and missed 1, as the members' records say."}, {"for": ["n = 1 in 16 formula units, Ti₁₃CaTa₂O₃₂", "n = 1 in 8 formula units, Ti₅CaTa₂O₁₆"], "about": "DFT in VASP at 0 K, in small ordered cells, from structures that the learned potential PET-MAD proposed. Each functional has its own relaxations. Of the checks against measurements that bear on such cells, r²SCAN+rVV10 passed none and missed 1, as the members' records say. A doped cell is one arrangement in one shape of cell, either of which can decide the sign of a change."}], "members": [{"member": "n = 0", "note": "Its own record lists a doubt.", "r²SCAN+rVV10": 304.0, "PBEsol": 415.0, "LDA": 272.0}, {"member": "n = 1 in 16 formula units, Ti₁₃CaTa₂O₃₂", "note": "As the cell repeats, its added Ca and Ta atoms form endless rows of sites under 4.7 Å apart. Its own record lists a doubt.", "r²SCAN+rVV10": 284.0, "PBEsol": 379.0, "LDA": 248.0}, {"member": "n = 1 in 8 formula units, Ti₅CaTa₂O₁₆", "note": "As the cell repeats, its added Ta and Ca atoms form an endless network of sites under 4.7 Å apart. Its own record lists a doubt.", "r²SCAN+rVV10": 100.0, "PBEsol": 105.0, "LDA": 87.8}], "agreement": {"margin": 8.2, "all methods": {"on_each_member's_sign": {"agree": 3, "disagree": 0}, "on_each_pair's_order": {"agree": 3, "disagree": 0}}, "PBEsol against r²SCAN+rVV10": {"on_each_member's_sign": {"agree": 3, "disagree": 0}, "on_each_pair's_order": {"agree": 3, "disagree": 0}, "mean_difference": 70.3, "mean_absolute_difference_as_percent_of_the_mean_size": 30.7, "mean_absolute_difference_in_changes_between_members_as_percent_of_their_mean_size": 52.0}, "LDA against r²SCAN+rVV10": {"on_each_member's_sign": {"agree": 3, "disagree": 0}, "on_each_pair's_order": {"agree": 3, "disagree": 0}, "mean_difference": -26.7, "mean_absolute_difference_as_percent_of_the_mean_size": 11.7, "mean_absolute_difference_in_changes_between_members_as_percent_of_their_mean_size": 11.7}}}, {"quantity": "the gap, in eV", "methods_and_checks": [{"for": ["n = 0"], "about": "DFT in VASP at 0 K, in small ordered cells, from structures that the learned potential PET-MAD proposed. Each functional has its own relaxations, but for the hybrids and any G₀W₀, which are on the r²SCAN+rVV10 structures. Of the checks against measurements that bear on such cells, HSE06 passed 1 and missed none, as the members' records say."}, {"for": ["n = 1 in 16 formula units, Ti₁₃CaTa₂O₃₂", "n = 1 in 8 formula units, Ti₅CaTa₂O₁₆"], "about": "DFT in VASP at 0 K, in small ordered cells, from structures that the learned potential PET-MAD proposed. Each functional has its own relaxations, but for the hybrids and any G₀W₀, which are on the r²SCAN+rVV10 structures. Of the checks against measurements that bear on such cells, HSE06 passed 1 and missed none, as the members' records say. A doped cell is one arrangement in one shape of cell, either of which can decide the sign of a change."}], "members": [{"member": "n = 0", "note": "Its own record lists a doubt.", "r²SCAN+rVV10": 2.21, "PBEsol": 1.87, "LDA": 1.84, "HSE06": 3.4, "dielectric-dependent hybrid": 3.0, "G₀W₀": 3.56}, {"member": "n = 1 in 16 formula units, Ti₁₃CaTa₂O₃₂", "note": "As the cell repeats, its added Ca and Ta atoms form endless rows of sites under 4.7 Å apart. Its own record lists a doubt.", "r²SCAN+rVV10": 2.23, "PBEsol": 1.9, "LDA": 1.8, "HSE06": 3.4, "dielectric-dependent hybrid": 3.13}, {"member": "n = 1 in 8 formula units, Ti₅CaTa₂O₁₆", "note": "As the cell repeats, its added Ta and Ca atoms form an endless network of sites under 4.7 Å apart. Its own record lists a doubt.", "r²SCAN+rVV10": 2.46, "PBEsol": 2.11, "LDA": 2.06, "HSE06": 3.65, "dielectric-dependent hybrid": 3.54}], "agreement": {"margin": 0.02, "all methods": {"on_each_member's_sign": {"agree": 3, "disagree": 0}, "on_each_pair's_order": {"agree": 2, "disagree": 1}}, "PBEsol against r²SCAN+rVV10": {"on_each_member's_sign": {"agree": 3, "disagree": 0}, "on_each_pair's_order": {"agree": 2, "disagree": 0, "too_close_to_tell": 1}, "mean_difference": -0.34, "mean_absolute_difference_as_percent_of_the_mean_size": 14.8, "mean_absolute_difference_in_changes_between_members_as_percent_of_their_mean_size": 8.0}, "LDA against r²SCAN+rVV10": {"on_each_member's_sign": {"agree": 3, "disagree": 0}, "on_each_pair's_order": {"agree": 2, "disagree": 0, "too_close_to_tell": 1}, "mean_difference": -0.4, "mean_absolute_difference_as_percent_of_the_mean_size": 17.4, "mean_absolute_difference_in_changes_between_members_as_percent_of_their_mean_size": 24.0}, "HSE06 against r²SCAN+rVV10": {"on_each_member's_sign": {"agree": 3, "disagree": 0}, "on_each_pair's_order": {"agree": 2, "disagree": 0, "too_close_to_tell": 1}, "mean_difference": 1.18, "mean_absolute_difference_as_percent_of_the_mean_size": 51.4, "mean_absolute_difference_in_changes_between_members_as_percent_of_their_mean_size": 8.0}, "dielectric-dependent hybrid against r²SCAN+rVV10": {"on_each_member's_sign": {"agree": 3, "disagree": 0}, "on_each_pair's_order": {"agree": 2, "disagree": 0, "too_close_to_tell": 1}, "mean_difference": 0.923, "mean_absolute_difference_as_percent_of_the_mean_size": 40.1, "mean_absolute_difference_in_changes_between_members_as_percent_of_their_mean_size": 116.0}}}]}